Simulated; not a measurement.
{"formula": "CaRuSb2", "space_group": "P4/nmm", "property": "optical response and colour of a metal", "method": {"name": "r²SCAN", "program": "dft", "known_error": "In our tests on 21 metals, its reflectance near 633 nm missed the measured one by 4 percentage points in the median, but by 19 to 28 in copper, TiN and AuAl₂, and in an earlier test by 38 in VN."}, "notes": ["The spectrum is that of independent particles, without local fields or spin–orbit coupling. The free electrons' damping isn't calculated, but taken as 0.1 eV. The transitions between bands are smeared by 0.1 eV, and their lifetimes, which would smooth peaks and dips, are left out.", "A reflectance is a flat surface's at normal incidence, and the colour is that of its mirror reflection in daylight. They and ε are means over polarisations. The film is free-standing and has that mean ε, and the sunlight is AM1.5G. The sphere is far smaller than the wavelength, and a value for a range is a mean over photon energy.", "The lowest plasmon is taken as the first energy at which ε₁ rises through zero with an ε₂ under 2, or under 5 if that zero is sharp. The strongest peak of energy loss can lie far higher. Over 8 eV ε₁ often grazes zero, so the plasmon can be many eV wide, and another zero could have counted. Its energy hasn't been tested against measurement."], "values": {"unscreened_plasma_energy_of_free_electrons_eV": 4.86, "least_unscreened_plasma_energy_over_polarisations_eV": 1.66, "polarisation_of_plasmon_and_onset": "across c", "lowest_plasmon_eV": 15.84, "interband_onset_eV": null, "reflectance_percent": {"450 nm": 49, "550 nm": 52, "633 nm": 55, "650 nm": 57}, "permittivity_at_633_nm": {"ε1": -5.7, "ε2": 14}, "interband_ε2": {"0.5 eV": 12, "0.75 eV": 12, "1 eV": 22, "1.25 eV": 32, "1.5 eV": 23, "2 eV": 13, "3 eV": 6.8, "5 eV": 9.0}, "plasmonic_quality_−ε1/ε2_at_633_nm": 0.41, "colour_CIELAB": {"L*": 78, "a*": -1, "b*": 4, "C*": 4}, "sunlight_absorbed_by_an_opaque_piece_percent": 40, "daylight_through_a_10_nm_film_percent": 32, "width_of_hyperbolic_range_eV": 0.3, "absorption_of_a_small_sphere_in_water_um2_per_um3": {"400 to 700 nm": 21, "700 to 1350 nm": 4.8}, "mean_interband_ε2_from_800_to_2500_nm": 21}, "structure": {"origin_choice": 2, "cell": {"a": 4.367, "c": 10.224}, "sites": [["Ca", "2c", 0.25, 0.25, 0.2486], ["Ru", "2a", 0.75, 0.25, 0], ["Sb", "2b", 0.75, 0.25, 0.5], ["Sb", "2c", 0.25, 0.25, 0.863]], "relaxed_in": "r²SCAN", "starting_structure": "a calculated one from the Alexandria database"}, "ground_state": {"method": "r²SCAN", "program": "dft", "energy_above_hull_meV_per_atom": 73, "magnetic_order": "none"}, "notes_on_the_results": {"notes": ["The free electrons' plasma energy is 4.86 eV (5.8 across c and 1.7 along c). The plasmon is given for light polarised across c, where the crystal conducts best. That polarisation's ε₁ first rises through zero at 4.62 eV, but with an ε₂ of 5.1 that is too damped to count as a plasmon. The lowest zero that is sharp, or has little loss, is the plasmon at 15.84 eV.", "Up to 8 eV, the mean ε₂ of the transitions between bands has local peaks of 32 at 1.3 eV and 9.7 at 5.2 eV. For light polarised across c, the ε₂ of the transitions between bands is already over 1 at 0.3 eV, the lowest energy that is looked at, so no onset is given. A clear window, in which it stays under 1 just above the plasmon, is looked for only where the plasmon lies under 5 eV.", "At 633 nm, by axis, ε is −8.1 + 16i across c and −0.78 + 8.9i along c. Depending on the polarisation, it reflects 62% across c and 42% along c, a contrast of 20 points.", "Between 0.5 and 5 eV, a small sphere of it in water absorbs with its most prominent peak at 3.48 eV, where its cross-section for each volume is 58 μm² per μm³ and ε is −2.7 + 4.5i for the polarisation that absorbs most. The sphere's plasmon needs ε₁ near −3.5 and a small ε₂.", "From 0.49 eV to 0.79 eV the crystal is hyperbolic: ε₁ is negative for one polarisation and positive for another, and in both larger in size than ε₂. The loss matters least at 0.63 eV, where ε is −76 + 24i across c and 12 + 3.8i along c. Its lower end is set by the positive ε₁, and just beyond it ε is 5.6 + 5.8i along c. Its upper end is set by the negative ε₁, and just beyond it ε is −28 + 30i across c."]}, "run_times": {"this_property": ["r²SCAN single point with independent-particle optics (8 atoms, 294 k-points, 147-point k-mesh for the optics, 133 bands, k·p interpolation between the k-points): 94 s on 4 vCPUs (AMD EPYC)."]}}